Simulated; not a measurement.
{"formula": "Cu2CdSnTe4", "space_group": "I-42m", "property": "dielectric response", "method": {"name": "r²SCAN perturbation theory for the field, and r²SCAN+rVV10 finite displacements for the vibrations, at 0 K", "program": "dft", "known_error": "In our tests against measurements, in r²SCAN, electronic permittivities were typically 5% off (81 crystals)."}, "notes": ["The remaining notes are on the crystal's structure and ground state.", "r²SCAN+rVV10 puts Cu's and Ag's filled d levels too high, so such a compound's gap is typically 0.6 to 1.1 eV too narrow, and can close.", "With spin–orbit coupling a gap in r²SCAN+rVV10 is usually too narrow, so it needn't be nearer the real one than the gap without."], "caution": "Some of these results are doubtful; see the notes after them.", "values": {"static_permittivity": null, "electronic_permittivity": null, "ionic_permittivity": null, "refractive_index": null, "principal_refractive_indices": null, "birefringence": null, "reflectance_below_the_gap": null, "electronic_polarisability_Å3_per_formula_unit": null, "static_permittivity_tensor": null, "electronic_permittivity_tensor": null, "born_charges_e": null, "infrared_active_frequencies_cm-1": null, "permittivity_that_each_adds": null, "other_optical_frequencies_cm-1": null, "highest_polar_longitudinal_frequency_cm-1": null}, "structure": {"cell": {"a": 6.218, "c": 12.3}, "sites": [["Cu", "4d", 0, 0.5, 0.25], ["Cd", "2a", 0, 0, 0], ["Sn", "2b", 0, 0, 0.5], ["Te", "8i", 0.2479, 0.2479, 0.358]], "relaxed_in": "r²SCAN+rVV10", "starting_structure": "a calculated one from the Materials Project"}, "ground_state": {"method": "r²SCAN+rVV10", "program": "dft", "energy_above_hull_meV_per_atom": 12, "magnetic_order": "none"}, "notes_on_the_results": {"notes": ["The numbers that follow are only as calculated, and are too unsure to count as results. In r²SCAN+rVV10 the least direct gap is only 0.19 eV, which is too small for us to rely on the response to a field. The response to a field didn't converge with the k-points. The DFT code puts the error of ε∞ at 12.", "Electronic permittivity ε∞, with the ions held: 13.51 in the plane of a and b and 15.52 along c, with a mean of 14.18. Well below the gap and above the vibrations, the mean gives a refractive index of 3.766, and the birefringence is 0.264, with the higher index for a field along c.", "Born charges in e, as means over directions: Cu +0.86 (principal values +0.59, +0.99 and +0.99), Cd +2.39, Sn +2.62 (principal values +2.43, +2.43 and +3.00), Te −1.68 (principal values −2.49, −1.46 and −1.09).", "Static permittivity, with the ions free and the cell held: 15.7 in the plane of a and b and 17.1 along c, with a mean of 16.2. Of the 2.00 that the ions add to the mean permittivity, 0.59 comes from the vibration at 156 cm⁻¹ (kinetic energy 52% Cu and 36% Te), 0.35 from that at 130 cm⁻¹ (42% Cd, 34% Cu and 21% Te) and 0.33 from that at 162 cm⁻¹ (53% Te and 42% Cd). The lowest vibration that adds 0.1 or more is at 41 cm⁻¹ (49% Te, 24% Cd and 22% Cu), and adds 0.10. The polar vibrations' mean frequency, weighted by what each adds and taken over inverse squares, is 120 cm⁻¹.", "Optical vibrations at Γ, without the longitudinal shift, in cm⁻¹: 41* (×2), 60*, 61, 65* (×2), 127, 130* (×2), 132, 136*, 139, 156* (×2), 162*, 163, 169* (×2), 177* (×2), 191*. Those marked * are infrared-active. The lowest optical vibration's kinetic energy is 49% Te, 24% Cd and 22% Cu, and the highest one's 58% Sn and 42% Te. With the field that a long polar wave brings, the highest frequency in any direction is 195 cm⁻¹.", "Spin–orbit coupling closes the gap in r²SCAN+rVV10, so these values, which leave it out, may be far off."]}, "run_times": {"this_property": ["r²SCAN+rVV10 finite-difference Γ-point phonons with their ground state (8 atoms, 144 k-points): 8.0 min on 16 vCPUs (Intel Xeon).", "r²SCAN DFPT permittivity and Born charges with their ground state (8 atoms, 144 k-points, 1,152-point k-mesh for the field's response in a reduced basis): 4.9 min on 16 vCPUs (Intel Xeon).", "r²SCAN DFPT permittivity and Born charges with their ground state (8 atoms, 800 k-points, 1,920-point k-mesh for the field's response in a reduced basis): 28 min on 32 vCPUs (AMD EPYC).", "Together these used 18 vCPU-hours."]}}